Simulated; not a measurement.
{"film": "borophosphosilicate glass with three B and two P to 14 Si", "guest": "Tl", "charge": "+1", "method": "Plane-wave PAW DFT in our DFT code, at Γ, in fixed periodic cells with one added atom of the guest. Many starts were proposed by a learned potential, and r²SCAN found every structure here, with a cutoff of 330 eV, coarse grids and a held total spin. Energies are single points at those structures, with a free spin and the program's search for lower electronic states, in r²SCAN, r²SCAN+rVV10 and PBEsol at 570 eV, and in HSE06 and DD-PBE0 at 510 eV. (The cutoffs are smooth, and the program's warnings quote their upper ends, 10% higher.) Another method may prefer another site, spin or path than r²SCAN's. DD-PBE0 is PBE0 with 1/ε∞ of exact exchange, here 0.46. A full shell with a wide gap was tested for a magnetic state only in r²SCAN. There is no spin–orbit coupling, and no thermal or zero-point term. A cell's highest filled and lowest empty Kohn–Sham levels are given where they lie at the guest, shifted for its images, which can put them outside the gap.", "cells": "The film is modelled by 5 periodic cells, with no surface, which were chosen from 12 for a low energy and a wide gap. Each was built from chosen groups, with no dangling bond, by Wooten, Winer and Weaire's bond switching on our own rough springs, at a chosen 2.18 g/cm³, so its chemistry is assumed, and a deposited film has more defects. The learned potential PET-MAD-S 1.6 then relaxed each, with or without a brief anneal, and kept whichever of 40 or more local disturbances lowered it, and r²SCAN+rVV10 relaxed it to zero stress. This record uses 2 of them.", "check_against_measurements": "This film and charge haven't been checked. In the method's main check, which it missed, singly charged ions' barriers in SiO₂ and As₂Se₃ were about a quarter too low. Six looser comparisons were from 56% too low to 31% too high, and four disputed or doubtful measurements were missed by factors of 2 to 9.", "known_errors": "Cells' barriers scatter by a median 21% of their mean. A missed chain leaves a barrier too high, and a missed site too low. Searched twice as hard from another seed, 11 barriers under 2.8 eV moved by a mean of 7% (37% at worst). Higher ones are usually too high: 11 moved by a mean of 12% (39% at worst), mostly downwards. The RPA, at r²SCAN's structures, differed from 113 full shells' barriers by a mean of 4%, and VASP's r²SCAN from 14 barriers by 1%. In cells four times as large, 9 barriers at charge +1 moved by a mean of 1.4%, and 3 other saddles weren't found again. Real films have rarer and deeper traps, and other defects, than a few small cells do.", "film_alone": {"atoms_in_a_cell": {"Si": 28, "B": 6, "P": 4, "O": 75}, "density_g_per_cm3": 2.26, "r²SCAN_permittivity_at_Γ_as_a_median_of_three_cells": {"static": 3.95, "optical": 2.19}, "gap_at_Γ_eV": {"r²SCAN": 5.89, "r²SCAN+rVV10": 5.76, "PBEsol": 5.25, "HSE06": 7.01, "DD-PBE0": 9.91}}, "definitions": "A cell's barrier is the highest top on the lowest chain of hops found that takes the guest from its lowest site to a site at least 10 Å away, and counts from the lowest site. The search, in r²SCAN, pulled the guest from the low sites in many directions, ran elastic bands between some of them, converged the saddles that mattered, and relaxed to both sides of each. The other methods were run only at the first site and r²SCAN's one or two highest tops, so they can miss their own highest. It's that atom's own barrier, with no field and no other defect. The charge is the whole cell's, and the barrier has no correction for its images. The film's strain energy is that of its atoms as they stand, with the guest taken away, over the untouched film. Its lasting change compares the last site with the first, each emptied and relaxed. Two of the film's atoms count as bonded up to 0.33 Å over their covalent radii's sum, unless both are Si, Ge, B or P and they share two or more N, O or C neighbours. A bond is listed as broken or made only if their distance also changes by over 0.5 Å, and a metal's contacts with metals, Si or Ge aren't listed.", "this_charge's_mean_energy_over_the_stablest_at_mid-gap_eV": {"r²SCAN": 0.0, "HSE06": 0.0}, "mean_barrier_eV": {"r²SCAN": 1.91, "r²SCAN+rVV10": 1.89, "PBEsol": 1.73, "HSE06": 1.98, "DD-PBE0": 2.05}, "methods_spread_percent_of_r²SCAN's": 17, "methods_agree_on_the_cells'_order": true, "rates": {"about": "log₁₀ of the rate a second of such a move, from each method's mean barrier, with an assumed prefactor of 10¹³ a second, no field, and the film and the charge unchanged. An error of 0.2 eV is 1.5 powers of ten at 400 °C.", "100 °C": {"r²SCAN": -12.8, "r²SCAN+rVV10": -12.5, "PBEsol": -10.4, "HSE06": -13.7, "DD-PBE0": -14.7, "r²SCAN's_slowest_and_fastest_cells": [-13.7, -11.9]}, "400 °C": {"r²SCAN": -1.3, "r²SCAN+rVV10": -1.2, "PBEsol": 0.0, "HSE06": -1.8, "DD-PBE0": -2.3, "r²SCAN's_slowest_and_fastest_cells": [-1.8, -0.8]}}, "by_cell": {"cell 1": {"search": "132 pulls and 4 bands met 26 sites and 10 converged saddles, in 5,165 force calls, of which the last 3,723 gained little or nothing.", "barrier_eV": {"r²SCAN": 1.85, "r²SCAN+rVV10": 1.83, "PBEsol": 1.73, "HSE06": 1.92, "DD-PBE0": 1.97}, "r²SCAN": {"lowest_site": {"film's_bonds_changed": "none", "neighbours_Å": "O 2.49, O 2.65", "guest's_Bader_charge_e": 0.87, "cell's_moment_μB": 0, "film's_strain_energy_eV": 0.31, "atoms_within_3.6_Å_of_the_guest_xyz": "O 1.31 -2.11 0.17; O 0.35 0.97 -2.45; O -1.05 -1.84 -1.79; O 1.38 1.82 1.90; O -1.01 2.45 1.35; O -2.00 -2.48 0.60; Si 0.47 3.07 1.47; Si -1.56 -3.07 -0.84"}, "highest_top": {"distance_from_the_lowest_site_Å": 7.7, "film's_bonds_changed_since_then": "none", "neighbours_Å": "O 2.59", "guest's_Bader_charge_e": 0.86, "cell's_moment_μB": 0, "lowest_empty_level": {"over_the_film's_valence_edge_eV": 3.78, "share_on_the_guest": 0.61}, "film's_strain_energy_eV": 0.59, "atoms_within_3.6_Å_of_the_guest_xyz": "O -0.59 -1.86 1.71; O -0.09 0.12 -2.80; O -0.67 2.31 -1.52; O 0.74 0.05 2.76; O -0.38 -3.04 -0.46; Si 0.34 1.67 -2.60; O 1.85 1.68 -2.00; Si 0.62 -1.58 2.80; B 2.60 1.92 -0.87; B -1.96 2.49 -1.07; B 1.67 1.06 2.77; O 2.09 2.71 0.13; P -0.95 -3.25 1.00"}, "hops": [{"top_eV": 1.48, "neighbours_at_the_top_Å": "none (the nearest is O at 2.76)", "next_site_eV": 1.23, "neighbours_there_Å": "O 2.71", "guest_moves_Å": 5.6, "film's_largest_move_Å": 0.3, "lesser_sites_passed": 1}, {"top_eV": 1.39, "neighbours_at_the_top_Å": "O 2.62", "next_site_eV": 0.89, "neighbours_there_Å": "none (the nearest is O at 2.79)", "guest_moves_Å": 5.8, "film's_largest_move_Å": 1.2, "lesser_sites_passed": 2}, {"top_eV": 1.85, "neighbours_at_the_top_Å": "O 2.59", "next_site_eV": 0.3, "neighbours_there_Å": "O 2.55", "guest_moves_Å": 6.8, "film's_largest_move_Å": 0.3}], "film's_bonds_changed_at_the_end": "none", "lasting_change_in_the_film_eV": 0.0}}, "cell 2": {"search": "252 pulls and 9 bands met 26 sites and 24 converged saddles, in 11,672 force calls, of which the last 3,562 gained little or nothing.", "barrier_eV": {"r²SCAN": 1.98, "r²SCAN+rVV10": 1.94, "PBEsol": 1.74, "HSE06": 2.05, "DD-PBE0": 2.14}, "r²SCAN": {"lowest_site": {"film's_bonds_changed": "none", "neighbours_Å": "O 2.60, O 2.65", "guest's_Bader_charge_e": 0.85, "cell's_moment_μB": 0, "highest_filled_level": {"over_the_film's_valence_edge_eV": -0.81, "share_on_the_guest": 0.35}, "film's_strain_energy_eV": 0.44, "atoms_within_3.6_Å_of_the_guest_xyz": "O -1.36 -0.86 -2.05; O -0.95 2.29 -0.94; O -0.26 -1.30 2.50; O 0.64 1.27 -2.56; O -2.92 -0.65 0.58; O -1.38 1.06 2.68; P -0.24 2.52 -2.20; O -1.81 -2.99 0.28"}, "highest_top": {"distance_from_the_lowest_site_Å": 2.9, "film's_bonds_changed_since_then": "none", "neighbours_Å": "O 2.37", "guest's_Bader_charge_e": 0.84, "cell's_moment_μB": 0, "lowest_empty_level": {"over_the_film's_valence_edge_eV": 4.62, "share_on_the_guest": 0.5}, "film's_strain_energy_eV": 1.49, "atoms_within_3.6_Å_of_the_guest_xyz": "O 1.74 -0.89 -1.33; O -0.72 1.33 2.49; O -2.21 -0.74 1.86; O -2.45 1.14 -1.36; O 0.09 -1.24 2.83; P 1.77 -0.08 -2.56; O 1.66 2.02 1.70; Si -1.13 -0.18 2.94; O 0.39 0.34 -3.18; O -2.88 -1.33 -0.57; Si -2.52 -1.96 0.85; O -1.30 -3.03 0.70; Si -2.96 -0.34 -1.81; Si 0.31 2.57 2.42; O 2.42 1.31 -2.31"}, "hops": [{"top_eV": 1.98, "neighbours_at_the_top_Å": "O 2.37", "next_site_eV": 1.31, "neighbours_there_Å": "O 2.42, O 2.54", "guest_moves_Å": 4.7, "film's_largest_move_Å": 0.4}, {"top_eV": 1.63, "neighbours_at_the_top_Å": "O 2.48, O 2.66, O 2.66", "next_site_eV": 1.04, "neighbours_there_Å": "O 2.67", "guest_moves_Å": 8.0, "film's_largest_move_Å": 1.5, "lesser_sites_passed": 3}], "film's_bonds_changed_at_the_end": "none", "lasting_change_in_the_film_eV": -0.11}}}, "run_times": ["further relaxations at one charge, in r²SCAN at the searches' cutoff, in our DFT code, 2 runs (114 atoms): 79 to 98 s each on one H100.", "a stretch of the search for hops, in r²SCAN at the searches' cutoff, in our DFT code, 2 runs (114 atoms): 532 to 1,205 s each on one H100.", "single points in r²SCAN, with the search for lower states, in our DFT code, 5 runs (113 to 114 atoms): 107 to 341 s each on 8 vCPUs (AMD EPYC 9755).", "single points in r²SCAN, then r²SCAN+rVV10, then PBEsol, with the search for lower states, in our DFT code, 4 runs (114 atoms): 97 to 142 s each on 8 vCPUs (AMD EPYC 9755).", "single points in HSE06, then DD-PBE0, with the search for lower states, in our DFT code, 4 runs (114 atoms): 16 to 31 s each on one H100.", "relaxations of the film with the guest taken out, in r²SCAN at the searches' cutoff, in our DFT code, 2 runs (113 atoms): 286 to 345 s each on 4 vCPUs (AMD EPYC 9755)."]}